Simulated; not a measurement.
{"formula": "Na2Mg3F8", "space_group": "C2/m", "property": "relaxed structure and formation energy", "method": {"name": "r²SCAN", "program": "dft", "known_error": "On oxides and halides in our tests, it missed measured formation enthalpies by 0.07 eV per atom and volumes by 1% on average. Its competing phases and elements may have used any of our builds. Put on one zero, their energies agreed within 0.13 meV per atom in nine of ten, but about one magnetic run in fifty ended in another state."}, "notes": ["A learned potential took the relaxation's first steps, and DFT finished it. No distortion of lower symmetry was looked for, except any that an order of spins or orbitals brings, so the crystal may be unstable against one.", "The hull is built from a list of measured and predicted phases of these elements, in the same method. Most of those were relaxed by a learned potential and then loosely by DFT, which in a few left the potential's cell as it was.", "A label such as Mg1 counts that element's sites, in the structure's order.", "The formation energy is relative to bcc Na, hcp Mg and F₂ molecules.", "Our list of phases has no other structure of this formula, so none was compared.", "The gap of a halide in r²SCAN is typically 25 to 35% too narrow, by our tests."], "values": {"formation_energy_eV_per_atom": -3.547, "energy_above_hull_meV_per_atom": 40, "cohesive_energy_eV_per_atom": 4.65, "band_gap_eV": 7.62, "gap_is_direct": false, "least_direct_gap_eV": 7.8, "density_g_per_cm3": 2.79, "volume_Å3_per_atom": 12.4, "magnetic_order": "none", "dimensions_of_bonding": 3, "is_polar": false, "nearest_neighbours_Å": {"Mg–F": 1.95, "Na–F": 2.24}, "neighbours": {"Na": "6 F at 2.24 to 2.42 Å [NaF₆ trigonal prism]", "Mg1": "6 F (4 at 1.97 and 2 at 2.01 Å) [MgF₆ octahedron, angles 82 to 98°]", "Mg2": "6 F (2 at 1.95, 2 at 1.97 and 2 at 2.06 Å) [MgF₆ octahedron, angles 79 to 99°]", "F1": "3 Mg (1 at 2.01 and 2 at 2.06 Å) and 1 Na at 2.42 Å", "F2": "2 Mg at 1.95 Å (96° apart) and 1 Na at 2.24 Å", "F3": "2 Mg at 1.97 Å (100° apart) and 2 Na at 2.27 and 2.41 Å"}, "shortest_distances_of_other_pairs_Å": {"Mg–Mg": 2.91, "Na–Mg": 3.36, "Na–Na": 3.59}, "lowest_mixture_of_other_formulas": [{"formula": "NaMgF3", "space_group": "Pnma", "share_of_atoms": 0.769, "formation_energy_eV_per_atom": -3.513, "structure_is_from": "the Materials Project"}, {"formula": "MgF2", "space_group": "P4_2/mnm", "share_of_atoms": 0.231, "formation_energy_eV_per_atom": -3.835, "structure_is_from": "the Materials Project"}], "energy_above_that_mixture_meV_per_atom": 40}, "structure": {"cell": {"a": 10.961, "b": 6.09, "c": 5.143, "beta": 110.08}, "sites": [["Na", "4i", 0.2782, 0, 0.8451], ["Mg", "2a", 0, 0, 0], ["Mg", "4h", 0, 0.2611, 0.5], ["F", "4i", 0.0982, 0, 0.41], ["F", "4i", 0.3945, 0, 0.5613], ["F", "8j", 0.1055, 0.2215, 0.8934]], "relaxed_in": "r²SCAN", "before_relaxation": {"source": "a calculated one from the Alexandria database", "space_group": "C2/m", "cell": {"a": 11.154, "b": 6.189, "c": 5.235, "beta": 110.07}, "sites": [["Na", "4i", 0.2801, 0, 0.8455], ["Mg", "2a", 0, 0, 0], ["Mg", "4h", 0, 0.2608, 0.5], ["F", "4i", 0.0978, 0, 0.4087], ["F", "4i", 0.3953, 0, 0.5614], ["F", "8j", 0.1049, 0.221, 0.8919]]}}, "notes_on_the_results": {"notes": ["Through its 6 F, Na shares edges with 2 Na and 3 Mg, and corners with 7 Mg. Through its 6 F, Mg1 shares edges with 2 Na and 4 Mg, and corners with 6 Na. Through its 6 F, Mg2 shares edges with 2 Na and 4 Mg, and corners with 4 Na.", "The relaxed crystal is itself among the listed phases, one from Alexandria.", "No moments survive from a start with parallel spins.", "The band gap is indirect, from the zone-boundary point k = (0.5, 0.5, −0.5) to Γ. The least direct gap lies at Γ. Here k is in the reciprocal axes of the conventional cell."]}, "run_times": {"relaxation_and_ground_state": ["The learned potential PET-MAD, first guess at the structure, which DFT may not use (13 atoms): 12 s on 4 vCPUs (AMD EPYC).", "r²SCAN single point (13 atoms, 60 k-points, spin-polarised): 2 s on one H100 GPU.", "r²SCAN single point (13 atoms, 245 k-points): 18 s on 4 vCPUs (Intel Xeon 6975P-C).", "r²SCAN relaxation (13 atoms, 60 k-points, 4 steps): 6 s on 4 vCPUs (AMD EPYC 9R45).", "r²SCAN single point with band energies, 2 runs (13 atoms, 60 k-points): 7 s (bands at 23 k-points) and 19 s (bands at 113 k-points) on 4 vCPUs (Intel Xeon).", "Together these used 4.1 vCPU-minutes and 2 s of an H100."]}}